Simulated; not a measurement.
{"formula": "KBeGaCl4", "space_group": "P2_1/m", "property": "Bader charges", "method": {"name": "r²SCAN+rVV10, with Bader's analysis of the density", "program": "our DFT code", "known_error": "In our tests on over 100 crystals, our DFT code's and VASP's mean charges of an element differed by 0.01 e in the median, and by about 0.3 e at most, in perchlorates, where our DFT code's match a calculation with all the electrons."}, "notes": ["A Bader charge is not an oxidation state: in a salt it's usually smaller, and in an alloy it also counts how the atoms share the space.", "Our own script averages the atoms' charges, and gives any maximum of the density on a bond between two like atoms of a non-metal or metalloid to those atoms.", "The remaining notes are on the crystal's structure and ground state.", "The gap of a halide in r²SCAN+rVV10 is typically 25 to 35% too narrow, by our tests."], "structure": {"cell": {"a": 6.352, "b": 6.608, "c": 8.642, "beta": 108.43}, "sites": [["K", "2e", 0.2078, 0.25, 0.0259], ["Be", "2e", 0.8164, 0.25, 0.2281], ["Ga", "2e", 0.2858, 0.25, 0.5584], ["Cl", "2e", 0.5904, 0.25, 0.3463], ["Cl", "2e", 0.6783, 0.25, 0.982], ["Cl", "4f", -0.0227, 0.5074, 0.7055]], "relaxed_in": "r²SCAN+rVV10", "starting_structure": "a calculated one from the Alexandria database"}, "values": {"mean_charges_e": {"K": 0.86, "Be": 1.72, "Ga": 0.77, "Cl": -0.84}, "mean_basin_volumes_Å3": {"K": 20.2, "Be": 1.8, "Ga": 25.5, "Cl": 31.2}}, "ground_state": {"method": "r²SCAN+rVV10", "program": "our DFT code", "energy_above_hull_meV_per_atom": 65, "magnetic_order": "none"}, "run_times": {"this_property": ["Our DFT code, r²SCAN+rVV10 single point with Bader charges (14 atoms, 120 k-points): 8 s on 16 vCPUs (Intel Xeon)."]}}